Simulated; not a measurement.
{"formula": "WMo2Se2S4", "space_group": "P3m1", "property": "Seebeck coefficient against doping and temperature", "of": {"carriers": "holes"}, "method": {"name": "Boltzmann equation at a constant relaxation time, on HSE06's bands with spin–orbit coupling, as our own script fitted them to its levels and r²SCAN's", "program": "The DFT code and BoltzTraP2 26.3.1", "known_error": "In our tests on 16 doped crystals with gaps under 1 eV in r²SCAN, it missed 66 measured coefficients by 20 μV/K in the median, and nine in ten by under 70. Our checks add no k-points between the lines that a note describes, so a value can occasionally be off by several times what they show, above all where many bands cross near an edge, as in a supercell."}, "notes": ["Each mass is that of one parabolic band with as many holes and the same conductivity or Seebeck coefficient. Those are of the holes alone, and count the undoped crystal's own among them.", "While one sign of carrier conducts, the coefficient depends on how the relaxation time changes with energy, and not on its length. The second set of values has scattering in proportion to the density of states, which in doped crystals missed measurements by more, nearly always falling short, and sometimes had the wrong sign.", "Doping only moves the Fermi level in the static crystal's bands, which is crude at 10²¹ per cm³. Phonon drag and polarons are left out, and whether the crystal can be so doped or so heated isn't calculated."], "caution": "Some of these results are doubtful; see the notes after them.", "structure": {"cell": {"a": 3.212, "c": 19.619}, "sites": [["W", "1a", 0, 0, 0], ["Mo", "1a", 0, 0, 0.3461], ["Mo", "1b", "1/3", "2/3", 0.6725], ["Se", "1a", 0, 0, 0.5864], ["Se", "1a", 0, 0, 0.7587], ["S", "1b", "1/3", "2/3", 0.0789], ["S", "1b", "1/3", "2/3", 0.2674], ["S", "1b", "1/3", "2/3", 0.4248], ["S", "1b", "1/3", "2/3", 0.921]], "relaxed_in": "r²SCAN+rVV10", "starting_structure": "a calculated one from the Alexandria database"}, "values": {"net_doping_per_cm3": [1e+18, 1e+19, 1e+20, 1e+21], "seebeck_coefficient_microvolt_per_K": {"300 K": [504, 307, 130, 41], "600 K": [593, 396, 206, 79], "900 K": [592, 454, 262, 112]}, "seebeck_coefficient_with_scattering_by_density_of_states_microvolt_per_K": {"300 K": [462, 265, 91, 4], "600 K": [543, 346, 158, 21], "900 K": [495, 394, 202, 45]}, "seebeck_coefficient_by_axis_microvolt_per_K": {"a": {"300 K": [501, 305, 130, 38], "600 K": [593, 395, 206, 75], "900 K": [589, 453, 261, 110]}, "c": {"300 K": [590, 385, 138, 133], "600 K": [603, 404, 201, 141], "900 K": [665, 473, 282, 141]}}, "conductivity_over_relaxation_time_1e18_per_ohm_m_s": {"300 K": [0.03, 0.29, 2.8, 20], "600 K": [0.026, 0.26, 2.5, 20], "900 K": [0.025, 0.24, 2.3, 19]}, "conductivity_over_relaxation_time_by_axis_1e18_per_ohm_m_s": {"a": {"300 K": [0.043, 0.43, 4.0, 29], "600 K": [0.038, 0.38, 3.6, 28], "900 K": [0.036, 0.34, 3.3, 27]}, "c": {"300 K": [0.0024, 0.025, 0.37, 2.4], "600 K": [0.0028, 0.028, 0.28, 2.9], "900 K": [0.0028, 0.027, 0.27, 2.8]}}, "undoped_seebeck_coefficient_microvolt_per_K": {"600 K": -278, "900 K": -194}, "undoped_seebeck_coefficient_with_scattering_by_density_of_states_microvolt_per_K": {"600 K": -474, "900 K": -373}, "undoped_seebeck_coefficient_by_axis_microvolt_per_K": {"a": {"600 K": -296, "900 K": -207}, "c": {"600 K": 1089, "900 K": 660}}, "undoped_conductivity_over_relaxation_time_1e18_per_ohm_m_s": {"600 K": 0.00019, "900 K": 0.0099}, "undoped_conductivity_over_relaxation_time_by_axis_1e18_per_ohm_m_s": {"a": {"600 K": 0.00029, "900 K": 0.015}, "c": {"600 K": 7.6e-06, "900 K": 0.00045}}, "undoped_carriers_of_each_sign_per_cm3": {"600 K": 2700000000000000.0, "900 K": 1.5e+17}, "fermi_level_below_the_valence_band_top_eV": {"300 K": [-0.09, -0.03, 0.05, 0.28], "600 K": [-0.24, -0.12, 0.02, 0.27], "900 K": [-0.4, -0.23, -0.04, 0.24]}, "conductivity_mass_in_electron_masses": {"300 K": [0.95, 0.96, 1.0, 1.4], "600 K": [1.1, 1.1, 1.1, 1.4], "900 K": [1.2, 1.2, 1.2, 1.5]}, "seebeck_mass_in_electron_masses": {"300 K": [1.1, 1.1, 1.1, 1.4], "600 K": [1.1, 1.1, 1.1, 1.4], "900 K": [1.1, 1.1, 1.2, 1.4]}, "highest_power_factor_over_relaxation_time_1e10_W_per_m_K2_s": {"300 K": 4.7, "600 K": 12, "900 K": 24}, "doping_at_that_power_factor_per_cm3": {"300 K": 8e+19, "600 K": 1e+21, "900 K": 1e+21}, "seebeck_coefficient_at_that_power_factor_microvolt_per_K": {"300 K": 143, "600 K": 79, "900 K": 112}, "with_a_coefficient_of_at_least_100_microvolt_per_K": {"highest_power_factor_over_relaxation_time_1e10_W_per_m_K2_s": {"600 K": 12}, "doping_at_that_power_factor_per_cm3": {"600 K": 3e+20}, "seebeck_coefficient_at_that_power_factor_microvolt_per_K": {"600 K": 140}}, "gap_of_these_bands_eV": 1.08}, "ground_state": {"method": "r²SCAN+rVV10", "program": "dft", "energy_above_hull_meV_per_atom": 20, "magnetic_order": "none"}, "notes_on_the_results": {"notes": ["The bands are r²SCAN's, corrected by a fit to HSE06's own levels at 39 k-points. Near the edges the fit misses a point that is left out of it by about 8 meV, on average.", "The bands have a gap of 1.08 eV, against a gap of 0.79 eV in r²SCAN with spin–orbit coupling.", "The sums count the calculated bands' states within 1.2 eV of the band edges, with BoltzTraP2's limit on the Fermi function's argument (fd._FD_XMAX) set to 60. For the second set, our script finds the mean squared velocity at each energy in bins of 0.005 meV, on up to eight randomly shifted k-meshes.", "BoltzTraP2 interpolated the bands from 396 k-points that symmetry leaves distinct, and misses further points near the edges by about 1 meV. The crystal's lattice planes lie up to 19.6 Å apart, so each k-point near a band edge was put on a line of 16 across the zone, at right angles to those planes. As a check, the sums were repeated with lines of half as many, and with a Fourier series that is smoother from one line to the next, each time with other random shifts. That changes the given tables of Seebeck coefficients and conductivities by 4% or less, with a coefficient's size taken as at least 86 μV/K and at most 500.", "The undoped crystal's own electrons and holes change the coefficient by 10 μV/K or more up to 10¹⁸ per cm³ at 900 K, and the second set's often at heavier doping and lower temperature too. Those values hang on the gap, and on giving electrons and holes the same relaxation time.", "The undoped values hang on the gap, and the coefficient above all on the assumption that electrons and holes have the same relaxation time. At 600 K they hold only for a perfect crystal, since a real one's defects can outnumber so few carriers. At 300 K so few carriers cross the gap that they aren't given.", "The values without an axis are for grains of all orientations side by side. It can conduct under 5% as well along c as it does at best, so the coefficient there is of little use, and a few carriers of the other sign can set it.", "The highest power factor is sought among the dopings of 10¹⁷ to 10²¹ per cm³ that give the coefficient the carriers' own sign, and leave the Fermi level within 0.5 eV of the gap. At 600 and 900 K it is still rising at one of those limits. At 600 K its coefficient is under 100 μV/K in size, so the carriers' own conduction of heat would leave a poor thermoelectric.", "The remaining notes are on the crystal's structure and ground state.", "At its size, the gap in r²SCAN+rVV10 is typically 20 to 40% too narrow, by our tests, and can be under half the real one."]}, "run_times": {"this_property": ["r²SCAN single point, 2 runs (9 atoms): 10 s (98 k-points) and 17 s (288 k-points) on 4 vCPUs (AMD EPYC).", "r²SCAN single point with band energies (9 atoms, 200 k-points, bands at 122 k-points): 13 s on 16 vCPUs (AMD EPYC).", "r²SCAN single point with band energies, 2 runs (9 atoms, 200 k-points): 15 s (bands at 9 k-points) and 26 s (bands at 50 k-points) on 4 vCPUs (AMD EPYC).", "r²SCAN+SOC single point with band energies, 5 runs (9 atoms, 144 k-points): from 8 s (bands at 20 k-points) to 24 s (bands at 55 k-points) on 16 vCPUs, summing to 85 s.", "Gaussian-process model of a hybrid's correction to the bands, 3 runs: 1 s each on 4 vCPUs (AMD EPYC), summing to 3 s.", "HSE06+SOC single point with band energies, 2 runs (9 atoms, 25 k-points, light settings): 2.4 min (bands at 15 k-points) and 5.8 min (bands at 19 k-points) on 16 vCPUs (Intel Xeon).", "r²SCAN+SOC single point with band energies, 3 runs (9 atoms, 144 k-points): from 66 s (bands at 105 k-points) to 73 s (bands at 104 k-points) on 16 vCPUs (Intel Xeon), summing to 3.5 min.", "BoltzTraP2, band interpolation and Boltzmann transport, 3 runs (9 atoms, 16 bands): from 27 s (204 irreducible k-points) to 67 s (396 irreducible k-points) on 4 vCPUs (Intel Xeon), summing to 2.6 min.", "Together these used 3.8 vCPU-hours."]}}